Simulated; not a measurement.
{"step": "CH3CH2I* → CH3CHI* + H*", "covered_by": "O*, 12 in the cell, or 10.7 a nm²", "face": "Mo(110)", "about": "Part of a network of reactions for the thermal atomic layer deposition of Mo on itself. The slab was cut from the crystal at rev-vdW-DF2's lattice (a = 3.149 Å), and is 6.7 Å thick, with its lowest 50% of atoms held. In rev-vdW-DF2's tests of this slab with Cl, CO and an adatom, a finer k-mesh than the energies' moved an energy of adsorption by up to 0.03 eV (1.5%), a wider cell (where the site was the same) by 0.02 eV (0.8%), and more held layers by 0.02 eV (0.9%), where the percentages are of those energies' mean size. ", "method": "Plane-wave PAW DFT in our DFT code. rev-vdW-DF2 made the structures and vibrations, from starts that learned potentials proposed, and r²SCAN+rVV10, optB88-vdW and RPBE are single points on those structures. optB88-vdW is close kin to rev-vdW-DF2, so their agreement shows little. RPBE has no dispersion, so it binds large fragments too weakly, to the slab and to each other. A star marks what is adsorbed. Energies are electronic, with no zero-point energy unless they say so. PET-MAD ran with D3 dispersion. The slab is Mo64, with its lowest 32 atoms held, in a cell of 1.12 nm² by 25 Å, with a dipole correction. Its k-mesh is 2×2 shifted for structures and 3×3 for energies, which are extrapolated from a Gaussian smearing of 0.2 eV. Each energy had a search for lower electronic states. rev-vdW-DF2's also tested for a magnet, and the other methods have spin only where it found one. In a bond or a structure the slab's atoms are marked (s) and the layer's (l), and z is from the slab's highest atom under the layer alone. Atoms count as bonded within 1.22 times the sum of their covalent radii plus 0.1 Å, and hollows of different stacking aren't told apart. Wavenumbers are with the slab held still, so by the reduced mass the stretch of a bond to one of its atoms is too low, by up to about half where that atom is much the lighter. The layer is held still too, so the stretch of a heavy atom's bond to one of its light atoms can be several times too low. The layer's copies are spectators, and whatever the equation names is added to them. Every structure has that same count, which stay whole on the slab but are arranged anew, and its energy is taken against the layer alone, as its own search arranged it, which needn't be the lowest way. What is added can squeeze the spectators into the rest of a small cell, which can cost more than on a wide face at this coverage. Only a metal atom that is added, bare or in a complex, may bond to spectators, and not if one of its ligands is their like. Any other bond to one counts as another species, and so as another step. Whether such a layer would form, or last at a process's temperature, isn't tested here. Each reactant and product is at its lowest found, in a cell of its own with the whole layer.", "the_layer_alone_in_rev-vdW-DF2": {"copies_by_their_bonds": {"O to 3 Mo": 11, "O to 4 Mo": 1}}, "search": "The learned potential PET-MAD began 18 scans and 40 guesses with the bonds half made, tried tops in 80 further arrangements of the spectators, and refined the lowest. DFT tried 3 of its lowest paths, and a lower one may exist. Moves between sites, of the spectators too, are taken to be faster than the step.", "known_errors": ["Against 15 barriers of small molecules on Ru, Rh, Ir and NiAl, derived from measurements (three are those of functionals that match molecular beams, one of them RPBE), the mean absolute error was 0.41 eV (46% of the mean size) in rev-vdW-DF2, 0.50 (55%) in r²SCAN+rVV10, 0.35 (39%) in optB88-vdW and 0.16 (18%) in RPBE. On average rev-vdW-DF2 put the 7 from the gas 0.56 eV (77%) too low, the 5 splittings on the surface 0.29 eV (31%) too low and the 3 recombinations 0.28 eV (22%) too high. In rev-vdW-DF2, 29 differences between them of over 0.2 eV (0.87 on average) were 58% off, and 86% had the right sign. So rev-vdW-DF2 missed our pass mark (0.2 eV and 25%, with differences under 50% off and 85% right in sign). RPBE met it. Trends between faces are barely tested. No measured case had a halogen, a precursor or a large ligand, or was on Mo or a silicide.", "That check is of clean faces. Among spectators only two values were checked, water's binding among O on Ru and CO's barrier to burning among O on Rh (with 0.44 of a layer, against the measured 0.5), and the mean absolute error was 0.18 eV (20% of the mean size) in rev-vdW-DF2, 0.33 (37%) in r²SCAN+rVV10, 0.18 (21%) in optB88-vdW and 0.27 (30%) in RPBE. These are too few for a pass.", "A lower arrangement may exist. A fragment that is no step's reactant has seldom had such a start.", "Of 161 random states and tops on covered faces, a search twice as long from another seed found one lower by over 0.1 eV for 29 (18%), by 1.12 eV at most, and only a higher one for 25. It found one for 1 of the 2 that had none.", "In 14 random cases with no spin in the narrower cells, VASP's r²SCAN+rVV10 gave the saddles' heights over their two ends within 0.008 eV of this program's on average (1.0% of their mean size), and 0.04 eV at worst."], "outcome": "The top is a saddle that was converged on DFT's forces, with a negative curvature along its mode. DFT relaxations from its two sides gave the structures before and after it. Those could stop at 0.05 eV/Å, so either may be a shelf and no true minimum.", "top_above_the_reactants_eV": {"covered": {"rev-vdW-DF2": 1.17, "r²SCAN+rVV10": 1.18, "optB88-vdW": 1.29, "RPBE": 1.57, "range": "0.40 eV, 31% of their mean size (0.12 eV without RPBE)"}}, "top_above_the_free_molecule_eV": {"covered": {"r²SCAN+rVV10": -0.14, "optB88-vdW": 0.02, "RPBE": 1.31, "signs": "differ, but only by RPBE's"}}, "top_above_the_products_eV": {"covered": {"rev-vdW-DF2": 0.84, "r²SCAN+rVV10": 0.96, "optB88-vdW": 0.81, "RPBE": 0.65, "range": "0.31 eV, 38% of their mean size (0.15 eV without RPBE)"}}, "reaction_energy_eV": {"covered": {"rev-vdW-DF2": 0.33, "r²SCAN+rVV10": 0.22, "optB88-vdW": 0.48, "RPBE": 0.92, "range": "0.70 eV, 144% of their mean size (0.26 eV without RPBE)", "signs": "agree"}}, "rates": {"about": "By transition-state theory, at kT/h over the highest in free energy of the top and the two sides, with no tunnelling, diffusion or count of equivalent paths. Where two fragments meet, a constant is per site, and is to be multiplied by both coverages. The adsorbate's atoms vibrate harmonically on a rigid slab, with imaginary modes and those under 50 cm⁻¹ raised to that, which understates the entropy of what is loosely bound. They leave out the layer's own vibrations and the entropy of its arrangements.", "°C": [200, 300, 400], "forward": {"rev-vdW-DF2_zero_point_change_to_the_top_eV": -0.17, "rev-vdW-DF2_prefactor_over_the_top_at_300_°C_per_s": "1.1e+12", "log10_rate_constant_per_s": {"rev-vdW-DF2": [1.3, 3.2, 4.6], "r²SCAN+rVV10": [1.2, 3.1, 4.5], "optB88-vdW": [0.0, 2.1, 3.7], "RPBE": [-3.0, -0.3, 1.6], "range": [4.3, 3.5, 3.0], "range_without_RPBE": [1.3, 1.1, 0.9]}}, "backward": {"rev-vdW-DF2_zero_point_change_to_the_top_eV": -0.03, "rev-vdW-DF2_prefactor_over_the_top_at_300_°C_per_s": "1.3e+13", "log10_rate_constant_per_s": {"rev-vdW-DF2": [4.4, 6.0, 7.1], "r²SCAN+rVV10": [3.1, 4.9, 6.1], "optB88-vdW": [4.7, 6.2, 7.3], "RPBE": [6.4, 7.6, 8.5], "range": [3.3, 2.7, 2.4], "range_without_RPBE": [1.6, 1.3, 1.2]}}, "from_the_gas": {"about": "Of an ideal gas that is trapped at every collision, and then either leaves or takes this step, on 15 sites a nm². It assumes a free way to where the path begins, which may be a ready hole in the layer, so the real chance may be orders of magnitude lower.", "collisions_per_site_and_s_at_10_Pa": [6500.0, 5900.0, 5400.0], "log10_chance_per_collision_if_the_way_in_is_free": {"rev-vdW-DF2": [-2.6, -2.8, -2.9], "r²SCAN+rVV10": [-1.8, -2.2, -2.3], "optB88-vdW": [-3.5, -3.5, -3.5], "RPBE": [-17.2, -14.8, -13.1], "range": [15.4, 12.6, 10.8], "range_without_RPBE": [1.7, 1.3, 1.2]}}}, "in_rev-vdW-DF2": {"apart": {"CH3CH2I*": "I to 3 Mo", "CH3CHI*": "C to 2 Mo; H to 1 Mo; I to 3 Mo", "H*": "H to 2 Mo"}, "along_the_path": {"before": {"eV_against_the_top_on_the_structures_mesh": -0.89, "parting_C5–H6_Å": 1.09, "bonded": "I to 2 Mo"}, "top": {"eV_against_the_top_on_the_structures_mesh": 0.0, "parting_C5–H6_Å": 1.53, "bonded": "C to 1 Mo; H to 2 Mo; I to 2 Mo"}, "after": {"eV_against_the_top_on_the_structures_mesh": -1.38, "parting_C5–H6_Å": 2.69, "bonded": "C to 3 Mo; H to 3 Mo; H to 1 Mo; I to 4 Mo"}}, "at_the_top": {"bonds_to_the_slab_Å": {"C5–Mo(s)": [2.36], "H6–Mo(s)": [1.8, 2.09], "I8–Mo(s)": [2.87, 3.02]}, "own_bonds_Å": {"C1–H2": 1.1, "C1–H3": 1.1, "C1–H4": 1.1, "C1–C5": 1.51, "C5–H7": 1.1, "C5–I8": 2.25}, "bader_charge_e": -0.16, "bader_charges_e": {"C1": 0.02, "H2": 0.07, "H3": 0.02, "H4": 0.04, "C5": -0.34, "H6": -0.17, "H7": 0.1, "I8": 0.09}, "work_function_eV": {"the_layer_alone": 5.94, "with_it": 5.12}, "wavenumbers_cm-1": "886i 52 63 91 104 200 261 301 367 382 588 912 957 997 1032 1196 1358 1412 1431 1676 2929 2950 2990 3015", "to_the_nearest_spectators_Å": ["H7–O(l) 2.16", "H2–O(l) 2.53", "H4–O(l) 2.70"], "structure_Å": "C1 0.00 0.00 3.25; H2 0.40 1.02 3.11; H3 -0.36 -0.08 4.29; H4 0.84 -0.70 3.10; C5 -1.12 -0.20 2.27; H6 -0.18 -0.47 1.09; H7 -2.00 0.44 2.48; I8 -1.91 -2.30 2.47; Mo(s) -1.44 0.13 -0.05; Mo(s) 1.38 0.11 -0.17; Mo(s) -3.17 -2.69 -0.08; Mo(s) -0.53 -2.58 -0.19; O(l) -3.19 1.27 0.89; O(l) 1.76 1.71 1.08; O(l) 2.62 -0.85 1.08"}}, "notes": ["The clean face's top is no saddle.", "Past the top further bonds part, to give CH3CH* + H* + I*, so the path doesn't end at the equation's products."], "doubts": ["The barrier to getting through the layer from the gas has no estimate here, and may be what limits this step.", "Some of these results are doubtful; see the notes after them."], "notes_on_the_results": {"doubts": ["In rev-vdW-DF2 2 of 4 starts of CH3CHI* didn't stay as they were. The lowest of those became CH3CH* + I*, 0.96 eV below the given state, which may be short-lived."]}, "run_times": ["a search for a fragment's layers with the learned potential PET-MAD (89 atoms): 1,288 s on 16 vCPUs (AMD EPYC).", "anneals by molecular dynamics, and relaxations with a learned potential, and not DFT (76 atoms): 125 s on one shared H100.", "relaxations with a learned potential, and not DFT (76 atoms): 2 s on one shared H100.", "rev-vdW-DF2 relaxation of a slab in our DFT code, 5 runs (76 atoms): 40 to 117 s each on 16 vCPUs (AMD EPYC, Intel Xeon).", "rev-vdW-DF2 single point on a slab in our DFT code, with a search for lower electronic states, 4 runs (76 to 84 atoms): 20 to 597 s each on 16 vCPUs (AMD EPYC, Intel Xeon).", "a search for a fragment's poses with the learned potential PET-MAD (72 atoms): 280 s on 16 vCPUs (AMD EPYC).", "a search for a step's saddles with the learned potential PET-MAD, 2 runs (72 to 84 atoms): 2,452 to 2,704 s each on 16 vCPUs (AMD EPYC).", "a search for a fragment's poses among spectators with the learned potential PET-MAD (84 atoms): 215 s on 16 vCPUs (AMD EPYC).", "rev-vdW-DF2 search for a saddle and its ends in our DFT code, with the learned potential PET-MAD choosing the steps (84 atoms): 2,023 s on 16 vCPUs (AMD EPYC).", "r²SCAN+rVV10 single point on a slab in our DFT code, with a search for lower electronic states, 2 runs (76 to 84 atoms): 150 to 217 s each on 16 vCPUs (AMD EPYC).", "optB88-vdW single point on a slab in our DFT code, with a search for lower electronic states, 2 runs (76 to 84 atoms): 68 to 71 s each on 16 vCPUs (AMD EPYC).", "RPBE single point on a slab in our DFT code, with a search for lower electronic states, 2 runs (76 to 84 atoms): 35 to 74 s each on 16 vCPUs (AMD EPYC, Intel Xeon).", "rev-vdW-DF2 force constants of an adsorbate by finite differences in our DFT code, 2 runs (84 atoms): 357 to 1,605 s each on 16 vCPUs (AMD EPYC, Intel Xeon)."]}